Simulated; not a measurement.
{"series": "cyclo[C(CH3)N(CH3)SiHN(CH3)]* → cyclo[C(CH3)N(CH3)SiN(CH3)]* + H*, on the clean faces of conductors", "what_changes": "the face", "about": "These values are gathered from the members' own records, and the series may have further members that aren't given here. A pair of members is compared in the methods that have both. The methods disagree on it if two put it in opposite orders, each by more than any stated margin, and it's otherwise too close to tell if one is within that margin. Signs are counted likewise. A percentage is null where the mean size is within the margin. Agreement between methods doesn't show that they're right.", "quantities": [{"quantity": "the reaction's energy, in eV", "methods_and_checks": ["Plane-wave PAW DFT. rev-vdW-DF2 made the structures and vibrations, from starts that learned potentials proposed, and r²SCAN+rVV10, optB88-vdW and RPBE are single points on those structures. optB88-vdW is close kin to rev-vdW-DF2, so their agreement shows little, and RPBE has no dispersion, so it binds large fragments too weakly. A star marks what is adsorbed. Each fragment is alone in its cell on a clean face, where a film that grows is crowded and rough. Energies are electronic, with no zero-point energy unless they say so. Against 9 binding energies of H, O and small molecules on Ru, Rh and Ir, derived from measurements, the mean absolute error was 0.33 eV (29% of the mean size) in rev-vdW-DF2, 0.49 (43%) in r²SCAN+rVV10, 0.33 (29%) in optB88-vdW and 0.29 (25%) in RPBE. In rev-vdW-DF2, all of them were too strong. RPBE's error is mostly that of NH₃ and two alkanes, which it binds too weakly or not at all. In rev-vdW-DF2, 7 differences between them of over 0.2 eV (0.61 on average) were 25% off, and 100% had the right sign. So rev-vdW-DF2 missed our pass mark (0.2 eV and 25%, with differences under 50% off and 85% right in sign). Trends between faces are barely tested. No measured case had a halogen, a precursor or a large ligand, or was on Mo or a compound."], "members": [{"member": "Co(0001)", "rev-vdW-DF2": -0.2, "r²SCAN+rVV10": -0.28, "optB88-vdW": -0.14, "RPBE": -0.1}, {"member": "Ir(111)", "rev-vdW-DF2": 0.22, "r²SCAN+rVV10": 0.23, "optB88-vdW": 0.3}, {"member": "Ni(111)", "r²SCAN+rVV10": -0.51, "optB88-vdW": -0.45, "RPBE": -0.29}, {"member": "NiSi(010)", "rev-vdW-DF2": 0.14, "r²SCAN+rVV10": 0.13, "optB88-vdW": 0.16, "RPBE": 0.13}]}, {"quantity": "the barrier, as the rise from the reactants to the highest of them, the top and the products, in eV", "methods_and_checks": ["Plane-wave PAW DFT. rev-vdW-DF2 made the structures and vibrations, from starts that learned potentials proposed, and r²SCAN+rVV10, optB88-vdW and RPBE are single points on those structures. optB88-vdW is close kin to rev-vdW-DF2, so their agreement shows little, and RPBE has no dispersion, so it binds large fragments too weakly. A star marks what is adsorbed. Each fragment is alone in its cell on a clean face, where a film that grows is crowded and rough. Energies are electronic, with no zero-point energy unless they say so. Against 15 barriers of small molecules on Ru, Rh, Ir and NiAl, derived from measurements (three are those of functionals that match molecular beams, one of them RPBE), the mean absolute error was 0.41 eV (46% of the mean size) in rev-vdW-DF2, 0.50 (55%) in r²SCAN+rVV10, 0.35 (39%) in optB88-vdW and 0.16 (18%) in RPBE. On average rev-vdW-DF2 put the 7 from the gas 0.56 eV (77%) too low, the 5 splittings on the surface 0.29 eV (31%) too low and the 3 recombinations 0.28 eV (22%) too high. In rev-vdW-DF2, 29 differences between them of over 0.2 eV (0.87 on average) were 58% off, and 86% had the right sign. So rev-vdW-DF2 missed our pass mark (0.2 eV and 25%, with differences under 50% off and 85% right in sign). RPBE met it. Trends between faces are barely tested. No measured case had a halogen, a precursor or a large ligand, or was on Mo or a silicide."]}]}